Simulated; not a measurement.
{"formula": "HfO2", "space_group": "P2_1/c", "property": "point defect", "of": {"defect": "O vacancy", "site": ["O", "4e", 0.4302, 0.1667, 0.6556]}, "method": {"name": "HSE06 supercell at one k-point, with the atoms relaxed from where r²SCAN left them after a search in PBEsol, and corrected for its size, with r²SCAN's changes of energy in a larger supercell of 144 atoms", "program": "VASP 6.6.1, with our DFT code for the band gap and the permittivities, and pydefect 0.10.1 for the correction", "known_error": "Seven anion vacancies' levels were 0.5 eV from measured ones on average; those tests had no larger supercell and no relaxation in the hybrid."}, "notes": ["An element's sites are numbered in the order in which the structure lists them.", "The remaining notes are on the crystal's structure and ground state.", "The gap in r²SCAN is typically 20 to 30% too narrow, by our tests."], "caution": "Some of these results are doubtful; see the notes after them.", "values": {"host_band_gap_eV": 5.72, "stable_charges": [2, 1, 0, -1, -2], "further_charges_may_be_stable": true, "transition_levels": [{"charges": "+2/+1", "above_valence_band_eV": 3.7, "below_conduction_band_eV": 2.02}, {"charges": "+1/0", "above_valence_band_eV": 4.14, "below_conduction_band_eV": 1.58}, {"charges": "0/-1", "above_valence_band_eV": 5.43, "below_conduction_band_eV": 0.29}, {"charges": "-1/-2", "above_valence_band_eV": 5.63, "below_conduction_band_eV": 0.09}], "capture_of_a_carrier": {"charge_before": 1, "captures": "hole", "zero_phonon_line_eV": 3.7, "relaxation_energy_eV": 1.3, "mean_phonon_energy_meV": 49, "huang_rhys_factor": 26.5, "classical_barrier_to_nonradiative_capture_eV": 1.1, "emission_peak_if_radiative_eV": 2.39, "emission_width_at_300_K_eV": 0.69}}, "structure": {"cell": {"a": 5.115, "b": 5.181, "c": 5.296, "beta": 99.48}, "sites": [["Hf", "4e", 0.2238, 0.0419, 0.2918], ["O", "4e", 0.0519, 0.7424, 0.5216], ["O", "4e", 0.4302, 0.1667, 0.6556]], "relaxed_in": "r²SCAN", "starting_structure": "a measured one from the Crystallography Open Database"}, "ground_state": {"method": "r²SCAN", "program": "our DFT code", "energy_above_hull_meV_per_atom": 0, "magnetic_order": "none"}, "notes_on_the_results": {"notes": ["Charges from +2 to −2 were calculated, in a supercell of 72 atoms whose images lie 9.5 Å apart. There, at one mean-value k-point, away from Γ, VASP relaxed 25 defect structures with PBEsol, and then, with r²SCAN, the best at each charge that the defect held. A relaxation stops, often at its first step in the second functional, once it is predicted to gain under 4 meV more in the first or 8 meV in the second, and that gain is counted. One that runs out of steps may have up to 50 meV left. The size correction (after Kumagai and Oba) uses a static permittivity of 15 to 20 by axis. Each of two sites of O had its own search through the charges. The numbers here are for the site O2, on which the defect costs least in r²SCAN, to within 0.1 eV, in mid-gap.", "VASP then relaxed the perfect cell and five of the defect's structures in HSE06, on the same lattice. The perfect cell's atoms moved by up to 0.01 Å, which gained 0.02 eV, and the defect's structures were given the same moves beforehand. The valence-band top is the perfect cell's highest level, moved by r²SCAN's step from its k-point to the true top. The gap of 5.72 eV is HSE06's by our DFT code on r²SCAN's structure, plus the 0.03 eV by which relaxing widened it at the cell's k-point. These values leave out spin–orbit coupling, which hardly changes the ground state's gap.", "With r²SCAN, VASP also relaxed the states that are stable or nearly so in a larger supercell, of 144 atoms whose images lie 12.4 Å apart, and corrected them likewise. That changed their energies by +0.01 eV at +2, 0.00 eV at +1, 0.00 eV at 0, +0.01 eV at −1 and 0.00 eV at −2. HSE06 wasn't run in that cell, and its energies at those charges are given the same changes.", "As the Fermi level rises through the gap, the defect's charge goes from +2 to +1, then 0, then −1, then −2. (+2/+1) lies 3.70 eV above the valence-band top and 2.02 eV below the conduction-band bottom. (+1/0) lies 4.14 eV above the valence-band top and 1.58 eV below the conduction-band bottom. (0/−1) lies 5.43 eV above the valence-band top and 0.29 eV below the conduction-band bottom. (−1/−2) lies 5.63 eV above the valence-band top and 0.09 eV below the conduction-band bottom.", "Counting from the valence-band top, the study from r²SCAN's energies, in HSE06's gap of 5.69 eV on r²SCAN's structure, has (+2/+1) at 3.54 eV; (+1/0) at 4.07 eV; (0/−1) at 5.28 eV; (−1/−2) at 5.50 eV.", "At a charge of +2, its 3 nearest Hf (at first 2.04 to 2.13 Å away) move about 0.25 Å outwards. At a charge of +1, with one unpaired electron and 76% of the atoms' spin on three Hf, its 3 nearest Hf (at first 2.04 to 2.13 Å away) move about 0.1 Å outwards. At a charge of 0, its 3 nearest Hf (at first 2.04 to 2.13 Å away) move about 0.05 Å inwards. At a charge of −1, with one unpaired electron and 50% of the atoms' spin on one Hf, its 3 nearest Hf (at first 2.04 to 2.13 Å away) move about 0.05 Å inwards. At a charge of −2, its 3 nearest Hf (at first 2.04 to 2.13 Å away) move about 0.1 Å inwards.", "The defect's own relaxation in HSE06 gained 0.01 eV at +2, 0.00 eV at +1, 0.00 eV at 0, 0.01 eV at −1 and 0.01 eV at −2.", "At a charge of +1 the defect can capture a hole from the valence-band top, which frees 3.70 eV. The atoms then move, by 3.6 amu^½ Å in mass-weighted distance, and give 1.30 eV to phonons, so the emission peaks at 2.39 eV. Of that relaxation, 0.38 eV is the correction for the cell's size, mostly for the ions' polarisation beyond it. The motion and its forces are only those within the cell. By the forces that set off that motion, the phonons' mean energy is 49 meV, and so the Huang–Rhys factor is 27. That makes the band 0.60 eV wide at half its height in the cold, and 0.69 eV at 300 K. The two states' parabolas cross 1.1 eV up, which is the classical barrier to capture without light. Any error in HSE06's gap passes into these energies. Stiff modes rule the phonons' mean energy, so the Huang–Rhys factor is a lower bound. In our one test, HSE06 put the emission of C in GaN 0.6 eV too low.", "That near the conduction-band bottom, and at so high a charge, (−1/−2) may not lie in the gap at all, given the error of the correction for the cell's size.", "The levels on the other site are only for information, and are from r²SCAN's energies in the first supercell, counted from HSE06's valence-band top. On O1 it costs 0.64 eV more in mid-gap, and has (+2/+1) at 3.26 eV; (+1/0) at 3.64 eV; (0/−1) at 5.16 eV; (−1/−2) at 5.51 eV; (−2/−3) at 5.59 eV. Another site is within 0.1 eV of the cheapest somewhere in the gap, and its donor and deepest levels may differ from the reported site's by over 0.25 eV, so the real crystal may have both sites' levels.", "The charge −1 is stable by only 0.10 eV, which is within this method's error, so it may not be stable at all. HSE06 often makes so wide a gap too narrow, by a few tenths of an eV or, in the widest, by over 2 eV, so levels may lie further from one edge or both than is given, and one just inside the true gap may be missed."]}, "run_times": {"this_property": ["Our DFT code, r²SCAN single point (12 atoms, 72 k-points): 15 s on 4 vCPUs (Intel Xeon).", "Our DFT code, HSE06 single point with band energies (12 atoms, 40 k-points, bands at 5 k-points): 63 s on 16 vCPUs (Intel Xeon).", "Our DFT code, r²SCAN single point with band energies (12 atoms, 126 k-points, bands at 4 k-points): 15 s on 4 vCPUs (Intel Xeon).", "Our DFT code, r²SCAN DFPT Γ-point phonons, permittivity and Born charges with their ground state (12 atoms, 72 k-points, further k-points of its own for the field's response): 29 s on 16 vCPUs (Intel Xeon).", "pydefect, finite-size charge corrections, 41 runs: 2 to 5 s each on 4 vCPUs, summing to 1.9 min.", "Its runs, timed or not, include those on the perfect crystal, and the semilocal search for the defect's structures."]}}